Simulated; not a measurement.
{"formula": "BiGaO3", "space_group": "Pcca", "property": "quasiparticle band gap", "method": {"name": "G₀W₀ from r²SCAN, without phonons or spin–orbit coupling, but for the values that name the coupling", "program": "dft", "known_error": "In our tests on nine simple compounds of Tl, Pb or Bi, G₀W₀ from r²SCAN was 0.3 eV too wide on average with spin–orbit coupling."}, "notes": ["For the gap with spin–orbit coupling, each band edge is moved as the coupling moves it in r²SCAN.", "Excitons absorb light below this gap: by some tens of meV in a covalent semiconductor, by up to several tenths of an eV in an oxide, and by 1 to 4 eV where molecular ions or separate groups, such as NO₂⁻ or VO₄³⁻, hold them.", "The DFT code gives the quasiparticle levels, and our own scripts extrapolate them in plane waves and k-points and interpolate them onto a denser mesh of k-points.", "Coordinates of k are in the reciprocal axes of the conventional cell.", "The remaining notes are on the crystal's structure and ground state.", "The measured crystal that matches it was made under high pressure, and may be only metastable at normal pressure."], "caution": "The crystal's structure or ground state is in some doubt; see the notes after the results.", "values": {"band_gap_eV": 3.52, "gap_type": "indirect, but nearly direct", "valence_top_at": "near k = (0.3, 0, 0)", "conduction_bottom_at": "zone-boundary point k = (0, 0.5, 0)", "least_direct_gap_eV": 3.6, "least_direct_gap_at": "zone-boundary point k = (0, 0.5, 0)", "numerical_error_eV": 0.09, "quasiparticle_weight_at_valence_top": 0.77, "quasiparticle_weight_at_conduction_bottom": 0.82, "gap_between_the_same_states_in_r²SCAN_eV": 2.41, "gap_between_the_same_states_with_bare_exchange_eV": 9.7, "band_gap_with_spin_orbit_eV": 3.33, "least_direct_gap_with_spin_orbit_eV": 3.41}, "structure": {"cell": {"a": 5.433, "b": 5.14, "c": 9.969}, "sites": [["Bi", "4d", 0.25, 0, 0.1106], ["Ga", "4e", 0.25, 0.5, 0.3573], ["O", "4c", 0, 0.3624, 0.25], ["O", "8f", 0.0973, 0.2311, 0.9479]], "relaxed_in": "r²SCAN", "starting_structure": "a measured one from the Crystallography Open Database"}, "ground_state": {"method": "r²SCAN", "program": "dft", "energy_above_hull_meV_per_atom": 16, "band_gap_eV": 2.4, "band_gap_with_spin_orbit_eV": 2.21, "magnetic_order": "none"}, "notes_on_the_results": {"notes": ["On 18 k-points, with the screening and the empty bands cut off at 100 eV, G₀W₀'s gap is an unconverged 3.10 eV. Extrapolating the mesh, from 8 and 18 points, changes that by +0.02 eV. Extrapolating the basis, by runs with harder PAW files and cutoffs of up to 260 eV on a coarser mesh, and by a remainder that is fitted to higher cutoffs in small cells, changes it by +0.40 eV. The numerical error is about ±0.09 eV, mostly from the basis.", "The remaining notes are on the crystal's structure and ground state.", "Only estimates put some other structures of this formula higher, so one may still be lower. They rest partly on a stored DFT result in the DFT code's r²SCAN+rVV10, shifted by a fit to the scale of the DFT code's r²SCAN, and partly on a structure that a learned potential relaxed, and DFT didn't."]}, "run_times": {"this_property": ["G₀W₀@r²SCAN quasiparticle energies with their ground state, 3 runs (20 atoms): from 24 s (4 k-points, 724 bands, 100 eV screening cutoff) to 60 s (4 k-points, 804 bands, 105 eV screening cutoff) on 4 vCPUs (AMD EPYC), summing to 1.9 min.", "G₀W₀@r²SCAN quasiparticle energies with their ground state, 2 runs (20 atoms): 30 s (18 k-points, 724 bands, 100 eV screening cutoff) and 31 s (4 k-points, 1,464 bands, 165 eV screening cutoff) on 16 vCPUs.", "G₀W₀@r²SCAN quasiparticle energies with their ground state (20 atoms, 4 k-points, 2,774 bands, 260 eV screening cutoff): 90 s on 60 vCPUs (Intel Xeon).", "r²SCAN single point with band energies, 2 runs (20 atoms, 36 k-points): 8 s (bands at 7 k-points) and 12 s (bands at 1 k-point) on 4 vCPUs (AMD EPYC).", "r²SCAN+SOC single point with band energies (20 atoms, 36 k-points, with a search for the band edges over many further k-points): 15 s on 16 vCPUs (AMD EPYC).", "Together these used 2.0 vCPU-hours."]}}